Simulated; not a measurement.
{"formula": "Li3FeV(PO4)2(OH)2", "space_group": "P1", "property": "magnetic ordering temperature, exchange couplings and magnons", "method": {"name": "r²SCAN+U (U = 2.5 eV on Fe and 1 eV on V) fit to collinear orders' energies, with a classical Monte Carlo", "program": "The DFT code and UppASD 6.0.2", "known_error": "On oxides and fluorides with a U it was mostly too low, and came within a quarter of the measured ordering temperature for 7 of 9 in our first test but only 1 of 11 in a second, where it gave 0.1 to 2 times the measured one, and it was far too high for a ferromagnetic iodide."}, "notes": ["The couplings are from the energies of collinear orders, with the relaxed crystal held. 28 runs were made, in cells of up to 38 atoms. The k-meshes have 30 to 60 points.", "The magnons are from linear spin-wave theory without anisotropy.", "The Curie–Weiss temperature is much rougher than an ordering temperature, and can have the wrong sign where couplings compete.", "A coupling's neighbours are the number of such pairs that an atom of its first site has, on average.", "With a U the couplings and magnons may still be too strong. Classical spins order too low, which can hide that in the temperature.", "The remaining notes are on the crystal's structure and ground state.", "In our tests on oxides, the gap in r²SCAN with a U missed measured ones by 0.5 eV on average, and was about as often too wide as too narrow.", "r²SCAN+U can choose the wrong magnetic order, or give one to a crystal that really has none."], "structure": {"cell": {"a": 5.183, "b": 5.38, "c": 7.464, "alpha": 106.89, "beta": 109.01, "gamma": 95.69}, "sites": [["Li", "1a", 0, 0, 0], ["Li", "1a", 0.2231, 0.2331, 0.8169], ["Li", "1a", 0.5335, 0.8109, 0.5297], ["Fe", "1a", 0.7374, 0.3953, 0.669], ["V", "1a", 0.7358, 0.3924, 0.1778], ["H", "1a", 0.0757, 0.4777, 0.0415], ["H", "1a", 0.3858, 0.3504, 0.3309], ["P", "1a", 0.059, 0.012, 0.431], ["P", "1a", 0.4143, 0.7538, 0.8963], ["O", "1a", -0.0029, 0.1571, 0.2746], ["O", "1a", 0.0519, 0.7204, 0.3248], ["O", "1a", 0.1283, 0.6225, 0.734], ["O", "1a", 0.3564, 0.1309, 0.5927], ["O", "1a", 0.4049, 0.0445, 0.0081], ["O", "1a", 0.4733, 0.5868, 0.0378], ["O", "1a", 0.5757, 0.4543, 0.3859], ["O", "1a", 0.6459, 0.7586, 0.8088], ["O", "1a", 0.8574, 0.0463, 0.544], ["O", "1a", 0.9115, 0.3343, 0.9642]], "relaxed_in": "r²SCAN+U (U = 2.5 eV on Fe and 1 eV on V)", "starting_structure": "a calculated one from the Alexandria database"}, "values": {"neel_temperature_K": 7.5, "mean_field_temperature_K": 18, "curie_weiss_temperature_K": 9.3, "model_keeps_the_order": true, "magnon_bandwidth_meV": 6.5, "fastest_magnon_speed_km_per_s": 0.59, "slowest_magnon_speed_km_per_s": 0.19, "mean_spins_with_what_they_induce_μB": {"Fe": 4.0, "V": 2.0}, "chief_couplings": [{"pair": "Fe–V", "distance_Å": 3.66, "neighbours": 1, "spins": "parallel", "J_meV": 2.66}, {"pair": "Fe–V", "distance_Å": 3.81, "neighbours": 1, "spins": "parallel", "J_meV": 1.34}, {"pair": "Fe–V", "distance_Å": 5.29, "neighbours": 1, "spins": "opposed", "J_meV": -0.04}, {"pair": "Fe–V", "distance_Å": 5.33, "neighbours": 1, "spins": "opposed", "J_meV": -0.07}, {"pair": "Fe–V", "distance_Å": 5.57, "neighbours": 1, "spins": "opposed", "J_meV": -0.11}, {"pair": "Fe–V", "distance_Å": 6.31, "neighbours": 1, "spins": "parallel", "J_meV": 0.03}, {"pair": "Fe–V", "distance_Å": 6.33, "neighbours": 1, "spins": "parallel", "J_meV": -0.06}, {"pair": "Fe–Fe", "distance_Å": 5.18, "neighbours": 2, "spins": "opposed", "J_meV": -0.33}, {"pair": "Fe–Fe", "distance_Å": 5.38, "neighbours": 2, "spins": "opposed", "J_meV": 0.01}, {"pair": "Fe–Fe", "distance_Å": 7.09, "neighbours": 2, "spins": "parallel", "J_meV": -0.02}, {"pair": "V–V", "distance_Å": 5.18, "neighbours": 2, "spins": "opposed", "J_meV": 0.13}, {"pair": "V–V", "distance_Å": 5.38, "neighbours": 2, "spins": "opposed", "J_meV": -0.25}, {"pair": "V–V", "distance_Å": 7.09, "neighbours": 2, "spins": "parallel", "J_meV": 0.02}, {"pair": "V–V", "distance_Å": 7.46, "neighbours": 2, "spins": "parallel", "J_meV": -0.01}]}, "ground_state": {"method": "r²SCAN+U", "program": "dft", "energy_above_hull_meV_per_atom": 38, "magnetic_order": "antiferromagnetic"}, "notes_on_the_results": {"notes": ["They are fitted to E = −Σ J e·e over pairs of unit vectors, so a positive J favours parallel spins. There are 16 couplings, out to 7.5 Å, which take in those of longer bonds. Of the couplings, 2 are too small to tell from none, and taken as none. The fit has no separate term for 4 bonds within that reach, the shortest at 7.25 Å, so their couplings are either missing or taken in by others. The fit misses the energies by 0.01 meV per spin, where those energies span 4.4 meV per spin.", "All of one atom's couplings add up to: Fe +4.78, V +4.44 meV. In such a sum each counts as positive where it favours this order. In the model, parallel spins lie 0.66 meV per spin above this order, with the structure held.", "In the model this order is stable against every small turn, so no spiral, canting or other order lies lower.", "With the same couplings, quantum spins that all had one S would have mean-field and Curie–Weiss temperatures (S + 1)/S times as large as these classical ones. But the model's moments differ in size, and if the real spins do too, no such factor holds."]}, "run_times": {"this_property": ["r²SCAN+U single point, 28 runs (spin-polarised): from 19 s (19 atoms, 60 k-points) to 85 s (38 atoms, 30 k-points) on 16 vCPUs (Intel Xeon), summing to 23 min.", "UppASD, classical Heisenberg Monte Carlo temperature scan with the model's ground state and spin waves (4 spins and 28 couplings per cell, supercells of some thousands of spins): 23 s on 16 vCPUs (Intel Xeon).", "Together these used 6.2 vCPU-hours."]}}